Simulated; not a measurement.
{"formula": "Zr2Nb4In3C3", "space_group": "C2/c", "property": "relaxed structure and formation energy", "method": {"name": "r²SCAN", "program": "dft", "known_error": "On alloys and other crystals with few anions or none in our tests, it missed measured formation enthalpies by 0.05 eV per atom and volumes by 1.5% on average. Its competing phases and elements may have used any of our builds. Put on one zero, their energies agreed within 0.13 meV per atom in nine of ten, but about one magnetic run in fifty ended in another state."}, "notes": ["A learned potential took the relaxation's first steps, and DFT finished it. No distortion of lower symmetry was looked for, except any that an order of spins or orbitals brings, so the crystal may be unstable against one.", "The hull is built from a list of measured and predicted phases of these elements, in the same method. Most of those were relaxed by a learned potential and then loosely by DFT, which in a few left the potential's cell as it was.", "In our tests the cohesive energies of 22 transition metals missed by 0.4 eV per atom on average, and a compound carries its elements' errors in proportion.", "The states at the Fermi level are averaged over about 0.1 eV.", "A label such as Nb1 counts that element's sites, in the structure's order.", "The formation energy is relative to ω-Zr (lower in r²SCAN than its usual form), bcc Nb, tetragonal In and graphite.", "Our list of phases has no other structure of this formula, so none was compared."], "values": {"formation_energy_eV_per_atom": -0.643, "energy_above_hull_meV_per_atom": 0, "cohesive_energy_eV_per_atom": 6.24, "band_gap_eV": 0.0, "states_at_fermi_level_per_eV_per_atom": 0.34, "unenhanced_sommerfeld_coefficient_mJ_per_K2_per_mol_of_atoms": 0.8, "density_g_per_cm3": 7.83, "volume_Å3_per_atom": 16.51, "magnetic_order": "none", "dimensions_of_bonding": 3, "is_polar": false, "nearest_neighbours_Å": {"Nb–C": 2.19, "Zr–C": 2.3, "Nb–In": 3.06}, "neighbours": {"Zr": "3 C (2 at 2.30 and 1 at 2.31 Å), 3 In (2 at 3.07 and 1 at 3.08 Å), 8 Nb at 3.11 to 3.26 Å and 1 Zr at 3.23 Å", "Nb1 and Nb2": "3 C at 2.19 to 2.20 Å, 5 Nb at 3.01 to 3.25 Å, 3 In at 3.06 to 3.08 Å and 4 Zr at 3.11 to 3.26 Å", "In1 and In2": "4 Nb at 3.06 to 3.08 Å, 2 Zr at 3.07 to 3.08 Å and 6 In at 3.11 to 3.48 Å [anticuboctahedron]", "C1 and C2": "4 Nb at 2.19 to 2.20 Å and 2 Zr at 2.30 to 2.31 Å [CNb₄Zr₂ octahedron, angles 86 to 96°]"}, "lowest_mixture_of_other_formulas": [{"formula": "Nb2InC", "space_group": "P6_3/mmc", "share_of_atoms": 0.5, "formation_energy_eV_per_atom": -0.525, "structure_is_from": "the Materials Project"}, {"formula": "Zr4Nb2In3C3", "space_group": "C2/c", "share_of_atoms": 0.5, "formation_energy_eV_per_atom": -0.742, "structure_is_from": "OQMD"}], "energy_above_that_mixture_meV_per_atom": -9}, "structure": {"cell": {"a": 9.673, "b": 5.587, "c": 15.02, "beta": 102.51}, "sites": [["Zr", "8f", 0.0507, 0.0817, 0.9091], ["Nb", "8f", 0.11, 0.4116, 0.0799], ["Nb", "8f", 0.2255, 0.4191, 0.4201], ["In", "4e", 0, 0.5579, 0.25], ["In", "8f", 0.1801, 0.096, 0.2514], ["C", "4c", 0.25, 0.25, 0], ["C", "8f", 0.0851, 0.2546, 0.5]], "relaxed_in": "r²SCAN", "before_relaxation": {"source": "a calculated one from the Open Quantum Materials Database", "space_group": "C2/c", "cell": {"a": 9.722, "b": 5.617, "c": 15.084, "beta": 102.51}, "sites": [["Zr", "8f", 0.0511, 0.0817, 0.91], ["Nb", "8f", 0.1099, 0.4123, 0.0799], ["Nb", "8f", 0.2254, 0.4189, 0.4202], ["In", "4e", 0, 0.5612, 0.25], ["In", "8f", 0.1786, 0.095, 0.2513], ["C", "4c", 0.25, 0.25, 0], ["C", "8f", 0.0849, 0.2543, 0.5]]}}, "notes_on_the_results": {"notes": ["Through its 3 C, Zr shares edges with 1 Zr and 2 Nb, and corners with 1 Zr (Zr–C–Zr 180°) and 8 Nb. Through its 3 C, each Nb shares edges with 1 Zr and 2 Nb, and corners with 4 Zr and 5 Nb (Nb–C–Nb 93 to 180°). That count leaves out In.", "The relaxed crystal is itself among the listed phases, one from OQMD.", "No lower state came from starting with parallel spins."]}, "run_times": {"relaxation_and_ground_state": ["The learned potential PET-MAD, first guess at the structure, which DFT may not use (24 atoms): 11 s on 4 vCPUs (AMD EPYC).", "r²SCAN single point (24 atoms, 24 k-points, spin-polarised): 30 s on 4 vCPUs (AMD EPYC).", "r²SCAN single point, 4 runs (24 atoms): from 11 s (100 k-points, light settings) to 22 s (225 k-points) on 16 vCPUs (AMD EPYC), summing to 62 s.", "r²SCAN relaxation (24 atoms, 96 k-points, 6 steps): 23 s on 16 vCPUs (AMD EPYC).", "r²SCAN single point with band energies (24 atoms, 120 k-points, bands at 164 k-points): 37 s on 16 vCPUs (AMD EPYC).", "Together these used 35 vCPU-minutes."]}}